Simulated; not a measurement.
{"formula": "Ru3Ir", "space_group": "Pmmn", "property": "plasma frequency and Fermi velocity", "method": {"name": "r²SCAN", "program": "The DFT code and BoltzTraP2 26.3.1", "known_error": "In our tests on 28 metals, its plasma frequencies missed the measured ones by 13% in the median and were mostly too high, most of all in the magnets Fe and FeSn, at 1.7 and 2.6 times the measured."}, "notes": ["BoltzTraP2 interpolated the bands from 784 irreducible k-points. The sums over the Fermi surface are at 300 K, without spin–orbit coupling. The plasma frequency is Drude's, unscreened. All electrons are taken to have one mean free path λ, which isn't calculated. Correlations that make electrons heavier are left out."], "values": {"plasma_frequency_eV": 7.76, "rms_fermi_velocity_1e5_m_per_s": 6.41, "resistivity_times_mean_free_path_1e-16_ohm_m2": 5.52, "lowest_plasma_frequency_eV": 7.52, "highest_plasma_frequency_eV": 8.11, "resistivity_times_mean_free_path_along_best_axis_1e-16_ohm_m2": 4.81, "resistivity_times_mean_free_path_along_worst_axis_1e-16_ohm_m2": 6.13}, "structure": {"origin_choice": 2, "cell": {"a": 4.284, "b": 5.425, "c": 4.7}, "sites": [["Ru", "2a", 0.25, 0.25, 0.1683], ["Ru", "4e", 0.25, 0.5007, 0.6658], ["Ir", "2b", 0.25, 0.75, 0.1667]], "relaxed_in": "r²SCAN", "starting_structure": "a calculated one from the Alexandria database"}, "ground_state": {"method": "r²SCAN", "program": "dft", "energy_above_hull_meV_per_atom": 0, "magnetic_order": "none"}, "notes_on_the_results": {"notes": ["The plasma frequency is 8.11 eV along a, 7.62 along b and 7.52 along c, with a root mean square of 7.76. On their own k-mesh, these sums have 0.77 states per eV and atom at the Fermi level.", "The resistivity times λ is 4.81 × 10⁻¹⁶ Ω m² along a, 5.80 along b and 6.13 along c, with a harmonic mean of 5.52."]}, "run_times": {"this_property": ["r²SCAN single point with band energies (8 atoms, 420 k-points, bands at 128 k-points): 20 s on 4 vCPUs (AMD EPYC).", "r²SCAN single point with band energies, 4 runs (8 atoms, 420 k-points): from 7 s (bands at 322 k-points) to 12 s (bands at 320 k-points) on 16 vCPUs (AMD EPYC), summing to 40 s.", "BoltzTraP2, band interpolation and Boltzmann transport, 3 runs (8 atoms, 10 bands): from 14 s (128 irreducible k-points) to 17 s (322 irreducible k-points) on 4 vCPUs (AMD EPYC), summing to 47 s.", "Together these used 15 vCPU-minutes."]}}